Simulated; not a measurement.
{"formula": "Mg2In2S5", "space_group": "P-3m1", "property": "electric field gradients and quadrupole couplings", "method": {"name": "r²SCAN+rVV10", "program": "dft", "known_error": "In our tests on 74 crystals, 83 quadrupole couplings of various elements lay typically 10% from the measured ones, and within 25% four times in five, though small ones can be far off."}, "notes": ["The gradients are for atoms at rest. Vzz is the tensor's principal value of largest size. A coupling is the size of eQVzz/h, for the isotope's tabulated quadrupole moment Q (Stone, IAEA, INDC(NDS)-0833, 2021). A site's number counts its element's sites in the structure's order.", "Spin–orbit coupling is left out, which can move the gradients at and beside In. In our tests it moved some heavy elements' by next to nothing, and Bi's in Bi₂Se₃ by over half.", "The remaining notes are on the crystal's structure and ground state.", "The gap in r²SCAN+rVV10 is typically 20 to 30% too narrow, by our tests."], "values": {"sites": {"Mg": {"Vzz_1e21_V_per_m2": 0.25, "asymmetry": 0.0, "isotope": "25Mg", "quadrupole_coupling_size_MHz": 1.19, "highest_NQR_line_MHz": 0.356}, "In": {"Vzz_1e21_V_per_m2": -11.3, "asymmetry": 0.0, "Vzz_axis": "along c (towards a neighbouring S)", "isotope": "115In", "quadrupole_coupling_size_MHz": 210, "highest_NQR_line_MHz": 35.1}, "S1": {"Vzz_1e21_V_per_m2": -2.27, "asymmetry": 0.0, "isotope": "33S", "quadrupole_coupling_size_MHz": 3.8, "highest_NQR_line_MHz": 1.9}, "S2": {"Vzz_1e21_V_per_m2": -4.69, "asymmetry": 0.0, "isotope": "33S", "quadrupole_coupling_size_MHz": 7.87, "highest_NQR_line_MHz": 3.93}, "S3": {"Vzz_1e21_V_per_m2": 12.9, "asymmetry": 0.0, "isotope": "33S", "quadrupole_coupling_size_MHz": 21.6, "highest_NQR_line_MHz": 10.8}}}, "structure": {"cell": {"a": 3.844, "c": 15.646}, "sites": [["Mg", "2d", "1/3", "2/3", 0.0952], ["In", "2d", "1/3", "2/3", 0.6711], ["S", "1a", 0, 0, 0], ["S", "2d", "1/3", "2/3", 0.4025], ["S", "2d", "1/3", "2/3", 0.8229]], "relaxed_in": "r²SCAN+rVV10", "starting_structure": "a calculated one, made by putting other elements into a structure from the Materials Project or the Crystallography Open Database and relaxing it with the learned potential PET-OMat"}, "ground_state": {"method": "r²SCAN+rVV10", "program": "dft", "energy_above_hull_meV_per_atom": 41, "magnetic_order": "none"}, "notes_on_the_results": {"notes": ["By Löwdin's projections, In's p orbital along the axis of Vzz holds 0.55 electrons, and the two across it 0.49 each on average. These counts move charge from anions to cations, so they compare only between sites with like neighbours, and to about 0.03 electron. In our tests an imbalance of under 0.2 electron followed the gradient poorly."]}, "run_times": {"this_property": ["r²SCAN+rVV10 single point with electric field gradients (9 atoms, 225 k-points): 11 s on 4 vCPUs (AMD EPYC).", "r²SCAN+rVV10 single point (9 atoms, 225 k-points): 14 s on 4 vCPUs (AMD EPYC).", "Together these used 1.7 vCPU-minutes."]}}